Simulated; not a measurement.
{"formula": "MgTa2O6", "space_group": "P4_2/mnm", "property": "surface energy and band edges", "of": {"face": "(1 0 1)", "termination": "half a plane of Mg, with O at 0.11 Å beneath it as cut"}, "method": {"name": "r²SCAN on a slab", "program": "dft", "known_error": "In our r²SCAN tests on ten faces, ionisation energies were 0.8 eV too low on average and up to 1.7 (MgO and ZnO), and seven faces' affinities 0.4 eV off on average and up to 1.2; the surface energy is untested."}, "notes": ["The cut leaves half of one plane on each side, and a face that ends in a whole plane can have very different values.", "The cut breaks 12.3 Mg–O (2.08 to 2.11 Å) and 8.2 Ta–O (1.97 Å) bonds per nm², for the two new faces together.", "The slab is bare and stoichiometric. A learned potential (PET-OMat) chose its cut and starting positions, from which r²SCAN relaxed it, with its middle held. A reconstruction may have been missed.", "The values leave out spin–orbit coupling.", "The remaining notes are on the crystal's structure and ground state.", "A real form can lie above another if it is made at high pressure or temperature. DFT can also misrank two forms, as r²SCAN puts rutile above anatase, and hcp Co above bcc.", "In a wide-gap oxide of Ti, V, Nb, Ta, Mo or W, the gap in r²SCAN is typically 0 to 15% below the measured edge of absorption, by our tests."], "caution": "Some of these results are doubtful; see the notes after them.", "values": {"surface_energy_J_per_m2": 1.4, "ionisation_energy_eV": 7.15, "electron_affinity_eV": 3.75, "gap_at_face_eV": 3.4, "tensile_surface_stress_averaged_over_directions_N_per_m": -0.6, "outer_atoms_move_out_from_slab_middle_A": {"Mg": -0.3}}, "structure": {"cell": {"a": 4.724, "c": 9.191}, "sites": [["Mg", "2a", 0, 0, 0], ["Ta", "4e", 0, 0, 0.3322], ["O", "4f", 0.3106, 0.3106, 0], ["O", "8j", 0.2977, 0.2977, 0.3244]], "relaxed_in": "r²SCAN", "starting_structure": "a measured one from the Crystallography Open Database", "slab": {"atoms": 180, "thickness_A": 21.0, "surface_cell": {"a": 9.45, "b": 10.33, "gamma": 90.0}}}, "ground_state": {"method": "r²SCAN", "program": "dft", "energy_above_hull_meV_per_atom": 6, "magnetic_order": "none"}, "notes_on_the_results": {"notes": ["Relaxing forms new Mg–O bonds of 2.00 Å in place of severed ones.", "It moves O atoms by up to 2.5 Å, so the values are of a face that has rearranged, and may no longer end as it was cut.", "A calculation of the band edges in HSE06 failed.", "Another cut of this face gives 1.48 J/m².", "The remaining notes are on the crystal's structure and ground state.", "The crystal lies 6 meV per atom above another structure of this formula, one built by analogy with a form of CdTa₂O₆, in space group Pbcn."]}, "run_times": {"this_property": ["The learned potential PET-OMat, first guess at the structure, which DFT may not use (18 atoms): 11 s on 4 vCPUs (AMD EPYC).", "The learned potential PET-OMat, screening and relaxations of candidate slabs, 3 runs (at most 128 atoms): from 3.1 min (1 face) to 7.9 min (13 faces) on 16 vCPUs, summing to 14 min.", "r²SCAN relaxation in a fixed cell, 2 runs (cell with vacuum): 13 s (72 atoms, 6 k-points, 6 steps) and 36 s (108 atoms, 4 k-points, 9 steps) on one H100 GPU.", "r²SCAN relaxation in a fixed cell, 6 runs (cell with vacuum): from 88 s (54 atoms, 8 k-points, 5 steps) to 29 min (180 atoms, 4 k-points, 7 steps) on 16 vCPUs, summing to 59 min.", "r²SCAN single point, 9 runs (cell with vacuum): from 18 s (72 atoms, 9 k-points) to 6.8 min (180 atoms, 6 k-points) on 16 vCPUs, summing to 17 min.", "r²SCAN single point, 7 runs: from 6 s (18 atoms, 72 k-points) to 93 s (54 atoms, 10 k-points, cell with vacuum) on 4 vCPUs, summing to 3.5 min.", "r²SCAN single point with band energies, 4 runs (cell with vacuum): from 3.0 min (108 atoms, 9 k-points, bands at 14 k-points) to 29 min (180 atoms, 6 k-points, bands at 12 k-points) on 16 vCPUs, summing to 42 min.", "r²SCAN single point with band energies, 2 runs (18 atoms, bands at 1 k-point): 3 s (32 k-points) and 4 s (75 k-points) on 4 vCPUs (AMD EPYC).", "HSE06 single point with band energies (18 atoms, 32 k-points, bands at 1 k-point): 28 s on 16 vCPUs (Intel Xeon).", "HSE06 single point, 3 runs (cell with vacuum): from 7.4 min to 21 min (both of those: 54 atoms, 6 k-points) on 16 vCPUs, summing to 38 min.", "HSE06 single point, unfinished (108 atoms, 4 k-points, cell with vacuum): 5.0 h on 32 vCPUs (Intel Xeon).", "Together these used 206 vCPU-hours and 50 s of an H100.", "These runs were for 4 cuts of its faces together."]}}